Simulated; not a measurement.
{"formula": "Re6Se7I4", "space_group": "R3c", "property": "point defect", "of": {"defect": "O on I's site", "site": ["I", "6a", 0, 0, 0.1397]}, "method": {"name": "r²SCAN+rVV10 supercell at one k-point, searched from several starting structures in PBEsol, corrected for its size, and set against HSE06's band edges", "program": "VASP 6.6.1, with our DFT code for the band edges and the permittivity, and pydefect 0.10.1 for the correction", "known_error": "Twenty-four acceptors' levels were 0.26 eV from measured ones on average, and mostly too deep; formation energies were 0.5 eV off for Schottky and Frenkel pairs, nearly all in halides, and a like calculation of neutral oxygen vacancies was 0.8 eV off."}, "notes": ["The remaining notes are on the crystal's structure and ground state.", "The gap in r²SCAN+rVV10 is typically 20 to 30% too narrow, by our tests.", "With spin–orbit coupling a gap in r²SCAN+rVV10 is usually too narrow, so it needn't be nearer the real one than the gap without."], "caution": "Some of these results are doubtful; see the notes after them.", "values": {"host_band_gap_eV": 2.49, "stable_charges": [0, -1], "transition_levels": [{"charges": "0/-1", "above_valence_band_eV": 0.58, "below_conduction_band_eV": 1.91}], "formation_energy_with_fermi_level_at_valence_band_top_eV": {"+1": 1.69, "0": 1.35, "-1": 1.93}, "formation_energy_with_fermi_level_in_mid_gap_eV": 0.68, "growth_for_these_energies": {"chemical_potentials_from_elements_at_0_K_eV": {"O": -2.54, "I": -0.39}, "in_equilibrium_with": ["elemental Re", "solid Re₃Se₄I from OQMD", "solid ReO₂ from the Materials Project"]}, "unpaired_electrons": {"0": 1, "-1": 0}, "capture_of_a_carrier": {"charge_before": 0, "captures": "electron", "zero_phonon_line_eV": 1.91, "relaxation_energy_eV": 0.07, "mean_phonon_energy_meV": null, "huang_rhys_factor": null, "classical_barrier_to_nonradiative_capture_eV": null, "emission_peak_if_radiative_eV": 1.84, "emission_width_at_300_K_eV": 0.14}}, "structure": {"cell": {"a": 10.274, "c": 31.978}, "sites": [["Re", "18b", 0.0175, 0.1544, 0], ["Re", "18b", 0.1561, 0.018, 0.5668], ["Se", "6a", 0, 0, 0.4367], ["Se", "18b", 0.0352, 0.3001, 0.0648], ["Se", "18b", 0.0686, 0.3686, 0.169], ["I", "6a", 0, 0, 0.1397], ["I", "18b", 0.0684, 0.3992, 0.9493]], "relaxed_in": "r²SCAN+rVV10", "starting_structure": "a guess, made by putting other elements into another crystal's structure, and relaxing or resizing it with learned potentials"}, "ground_state": {"method": "r²SCAN+rVV10", "program": "our DFT code", "energy_above_hull_meV_per_atom": 0, "magnetic_order": "none"}, "notes_on_the_results": {"notes": ["Charges from +1 to −1 were calculated, in a supercell of 68 atoms whose images lie 10.3 Å apart. There, at one mean-value k-point, away from Γ, VASP relaxed nine defect structures with PBEsol, and then, with r²SCAN+rVV10, the best at each charge that the defect held. A relaxation stops, often at its first step in the second functional, once it is predicted to gain under 4 meV more in the first or 8 meV in the second, and that gain is counted. One that runs out of steps may have up to 50 meV left. The size correction (after Kumagai and Oba) uses a static permittivity of 6.3 to 7.3 by axis. Of two sites it is on the one that is lowest at a charge of −1, by 1.01 eV in PBEsol. Its other charges were started only there, and on another site its levels may differ.", "Aligned by the mean electrostatic potential, HSE06's valence-band top lies 0.29 eV below r²SCAN+rVV10's, and its conduction-band bottom 0.29 eV above r²SCAN+rVV10's, whose gap is 1.91 eV with the supercell's settings. These values leave out spin–orbit coupling, which narrows the ground state's gap by 0.29 eV. Unless it is said below, a deep level stays put while those edges move, so its depth changes by that edge's shift.", "No positive state was found to be stable in the gap (though the crossing (+1/0) lies only 0.34 eV inside the valence band).", "At a charge of −1, it has 3 Re at 2.12 Å, where I had 3 Re at 2.78 Å, and lies 0.9 Å off the site. At a charge of 0, with one unpaired electron and 63% of the atoms' spin on four Re, it has 3 Re at 2.12 Å, where I had 3 Re at 2.78 Å, and lies 0.8 Å off the site.", "By these energies the crystal can't form from I₂ at 1000 K and 1 bar (−1.06 eV for I), so the growth that needs the least of that gas is taken, whether or not it is the best.", "At a charge of 0 the defect can capture an electron from the conduction-band bottom, which frees 1.91 eV. The atoms then move, by 1.4 amu^½ Å in mass-weighted distance, and give 0.07 eV to phonons, so the emission peaks at 1.84 eV. They relax too little within the cell for the phonons' energy to be told from noise, but by a classical estimate the band is 0.14 eV wide at half its height at 300 K. As it came, that energy is 28 meV, for a Huang–Rhys factor of 2.5, which is only for information. The two states' parabolas cross 12.2 eV up, which is the classical barrier to capture without light. Any error in HSE06's gap passes into these energies. With so little relaxation the barrier can't be told from noise either. In our tests in GaN, this method's emission peaks were 0.15 to 0.9 eV too low.", "With the Fermi level less than 0.56 eV below the conduction-band bottom its energy is below zero, so it would form until it had pushed the Fermi level back.", "At a charge of +1, where it isn't stable, the last carriers may be the band's own, which only so small a cell holds near the defect. Only the nearest neighbours are listed, so longer bonds may be left out. HSE06 often makes so wide a gap too narrow, by a few tenths of an eV or, in the widest, by over 2 eV, so levels may lie further from one edge or both than is given, and one just inside the true gap may be missed. The edges' error also passes into the formation energies of charged states, and of those with a shallow or localised carrier.", "The remaining notes are on the crystal's structure and ground state.", "The ground state's band edges weren't searched for again with spin–orbit coupling, so its gap with that may be too wide."]}, "run_times": {"this_property": ["Our DFT code, r²SCAN single point (34 atoms, 16 k-points): 32 s on 4 vCPUs (Intel Xeon).", "Our DFT code, r²SCAN single point (34 atoms, 50 k-points): 42 s on 16 vCPUs (Intel Xeon).", "Our DFT code, r²SCAN single point with band energies, 3 runs (34 atoms): from 26 s (16 k-points, bands at 19 k-points) to 31 s (16 k-points, bands at 14 k-points) on 16 vCPUs, summing to 84 s.", "Our DFT code, HSE06 single point with band energies (34 atoms, 2×2×2 k-mesh, bands at 1 k-point): 7.7 min on 32 vCPUs (Intel Xeon).", "Our DFT code, r²SCAN DFPT Γ-point phonons, permittivity and Born charges with their ground state (34 atoms, 16 k-points, further k-points of its own for the field's response): 8.0 min on 16 vCPUs (Intel Xeon).", "pydefect, finite-size charge corrections, 11 runs: 2 to 5 s each on 4 vCPUs, summing to 36 s.", "Its runs, timed or not, include those on the perfect crystal, and any on an element, but not those behind its hull of competing phases."]}}